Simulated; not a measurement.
{"formula": "Sc2ZrGaO", "space_group": "P4/mmm", "property": "optical response and colour of a metal", "method": {"name": "r²SCAN", "program": "dft", "known_error": "In our tests on 21 metals, its reflectance near 633 nm missed the measured one by 4 percentage points in the median, but by 19 to 28 in copper, TiN and AuAl₂, and in an earlier test by 38 in VN."}, "notes": ["The spectrum is that of independent particles, without local fields or spin–orbit coupling. The free electrons' damping isn't calculated, but taken as 0.1 eV. The transitions between bands are smeared by 0.1 eV, and their lifetimes, which would smooth peaks and dips, are left out.", "A reflectance is a flat surface's at normal incidence, and the colour is that of its mirror reflection in daylight. They and ε are means over polarisations. The film is free-standing and has that mean ε, and the sunlight is AM1.5G. The sphere is far smaller than the wavelength, and a value for a range is a mean over photon energy.", "The lowest plasmon is taken as the first energy at which ε₁ rises through zero with an ε₂ under 2, or under 5 if that zero is sharp. The strongest peak of energy loss can lie far higher. Over 8 eV ε₁ often grazes zero, so the plasmon can be many eV wide, and another zero could have counted. Its energy hasn't been tested against measurement."], "values": {"unscreened_plasma_energy_of_free_electrons_eV": 3.7, "polarisation_of_plasmon_and_onset": "none, as they are those of the mean ε", "lowest_plasmon_eV": 9.2, "interband_onset_eV": null, "reflectance_percent": {"450 nm": 55, "550 nm": 53, "633 nm": 55, "650 nm": 55}, "permittivity_at_633_nm": {"ε1": 3.0, "ε2": 25}, "interband_ε2": {"0.5 eV": 32, "0.75 eV": 24, "1 eV": 21, "1.25 eV": 20, "1.5 eV": 16, "2 eV": 25, "3 eV": 12, "5 eV": 6.6}, "colour_CIELAB": {"L*": 79, "a*": 3, "b*": 0, "C*": 3}, "sunlight_absorbed_by_an_opaque_piece_percent": 46, "daylight_through_a_10_nm_film_percent": 22, "width_of_hyperbolic_range_eV": 0.0, "absorption_of_a_small_sphere_in_water_um2_per_um3": {"400 to 700 nm": 15, "700 to 1350 nm": 5.3}, "mean_interband_ε2_from_800_to_2500_nm": 22}, "structure": {"cell": {"a": 4.271, "c": 4.551}, "sites": [["Sc", "2e", 0, 0.5, 0.5], ["Zr", "1a", 0, 0, 0], ["Ga", "1c", 0.5, 0.5, 0], ["O", "1b", 0, 0, 0.5]], "relaxed_in": "r²SCAN", "starting_structure": "a calculated one from the Alexandria database"}, "ground_state": {"method": "r²SCAN", "program": "dft", "energy_above_hull_meV_per_atom": 106, "magnetic_order": "none"}, "notes_on_the_results": {"notes": ["The mean ε₁ first rises through zero at 0.88 eV, but with an ε₂ of 24 that is too damped to count as a plasmon. The lowest zero that is sharp, or has little loss, is the plasmon at 9.20 eV.", "Up to 8 eV, the mean ε₂ of the transitions between bands has local peaks of 26 at 1.9 eV, 10 at 4.4 eV and 10 at 5.4 eV. It is already over 1 at 0.3 eV, the lowest energy that is looked at, so no onset is given. A clear window, in which it stays under 1 just above the plasmon, is looked for only where the plasmon lies under 5 eV.", "At 633 nm, depending on the polarisation, it reflects 58% across c and 51% along c, a contrast of 7 points.", "Between 0.5 and 5 eV, a small sphere of it in water absorbs with its most prominent peak at 4.92 eV, where its cross-section for each volume is 66 μm² per μm³ and ε is −0.67 + 6.8i for the polarisation that absorbs most. The sphere's plasmon needs ε₁ near −3.5 and a small ε₂.", "From 0.84 eV to 1.44 eV, ε₁ is negative for one polarisation and positive for another, and that is the widest of several such stretches. But to count as hyperbolic it has to be larger in size than ε₂ in both, and no such range is 0.05 eV wide. Within that stretch it comes nearest at 1.32 eV, where ε is 8.6 + 18i across c and −2.4 + 22i along c."]}, "run_times": {"this_property": ["r²SCAN single point with independent-particle optics (5 atoms, 686 k-points, 68 bands, k·p interpolation between the k-points): 28 s on 4 vCPUs (AMD EPYC)."]}}